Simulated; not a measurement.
{"formula": "Cu2HgSnS4", "space_group": "I-42m", "property": "point defect", "of": {"defect": "Li on Hg's site"}, "method": {"name": "HSE06 supercell at one k-point, with the atoms held where r²SCAN left them after a search in PBEsol, and corrected for its size", "program": "VASP 6.6.1, with our DFT code for the band gap and the permittivities, and pydefect 0.10.1 for the correction", "known_error": "Only two deep acceptors' levels were checked, which were 0.06 and 0.13 eV deeper than measured; those tests had no host whose gap r²SCAN closes."}, "notes": ["A shallow level's depth isn't the hybrid's own, since the model takes its mass and permittivity from the study in r²SCAN.", "The remaining notes are on the crystal's structure and ground state.", "r²SCAN puts Cu's and Ag's filled d levels too high, so such a compound's gap is typically 0.6 to 1.1 eV too narrow, and can close."], "caution": "Some of these results are doubtful; see the notes after them.", "structure": {"cell": {"a": 5.587, "c": 10.934}, "sites": [["Cu", "4d", 0, 0.5, 0.25], ["Hg", "2a", 0, 0, 0], ["Sn", "2b", 0, 0, 0.5], ["S", "8i", 0.2399, 0.2399, 0.3588]], "relaxed_in": "r²SCAN", "starting_structure": "a calculated one from the Materials Project"}, "values": {"host_band_gap_eV": 0.69, "stable_charges": [0, -1], "transition_levels": [{"charges": "0/-1", "above_valence_band_eV": 0.03, "below_conduction_band_eV": 0.66, "kind": "shallow acceptor"}]}, "ground_state": {"method": "r²SCAN", "program": "our DFT code", "energy_above_hull_meV_per_atom": 6, "magnetic_order": "none"}, "notes_on_the_results": {"notes": ["Charges from +1 to −1 were calculated, in a supercell of 48 atoms whose images lie 10.4 Å apart. There, at one mean-value k-point, away from Γ, VASP relaxed six defect structures with PBEsol, and then, with r²SCAN, the best at each charge that the defect held. A relaxation stops, often at its first step in the second functional, once it is predicted to gain under 4 meV more in the first or 8 meV in the second, and that gain is counted. One that runs out of steps may have up to 50 meV left. The size correction (after Kumagai and Oba) uses a static permittivity of 18.3 to 18.4 by axis, from our DFT code's perturbation theory with r²SCAN. That functional gives this crystal next to no gap, so the permittivity is a rough one, from a coarse k-mesh that avoids the points of high symmetry.", "VASP then ran HSE06 on two of the defect's structures and on the perfect cell, with the atoms held. Those are the states that were stable in r²SCAN or might become so, and the hybrid hasn't tested any other charge. The valence-band top is the perfect cell's highest level, moved by r²SCAN's step from its k-point to the true top, and the gap of 0.7 eV is HSE06's by our DFT code. Spin–orbit coupling is left out, and may narrow that gap by up to a few tenths of an eV.", "As the Fermi level rises through the gap, the defect's charge goes from 0 to −1. (0/−1) is shallow: no deeper state of its hole was found, and a hydrogen-like model with a calculated band mass of 0.85 free-electron masses binds it by roughly 0.034 eV. No positive state was found to be stable in the gap.", "Counting from the valence-band top, the study from r²SCAN's energies, in the same gap, has (0/−1) shallow, about 0.034 eV from the valence-band top by a hydrogen-like model.", "At a charge of −1, it has 4 S at 2.47 Å, where Hg had 4 S at 2.57 Å.", "In HSE06 some of the charge is in a band at a charge of 0, so that state is left out.", "These further numbers aren't settled. A state at a charge of 0 isn't counted, since some of the charge is in a band. If it is counted, then by HSE06's own states, at 0 and −1, (0/−1) lies 0.13 eV above the valence-band top. The energy of so spread a hole depends on the cell. At its one k-point, the perfect crystal's highest filled level lies 0.13 eV below the valence-band top, and the hole gains up to 0.13 eV by exchange with itself.", "Places off the site weren't searched at a charge of −1, and so small an ion may lie lower at one. With so narrow a gap in r²SCAN the bands are far from parabolic, so the band mass is rough, and so is a shallow level's depth. Only the nearest neighbours are listed, so longer bonds may be left out.", "In r²SCAN the crystal's bands meet or nearly do, so its step to the valence-band top is rough."]}, "run_times": {"this_property": ["Our DFT code, r²SCAN single point (8 atoms, 75 k-points): 6 s on 4 vCPUs (AMD EPYC).", "Our DFT code, HSE06 single point with band energies, 2 runs (8 atoms, 5×5×5 k-mesh): 45 s (bands at 1 k-point) and 64 s (bands at 3 k-points) on 16 vCPUs (AMD EPYC).", "Our DFT code, HSE06 single point (8 atoms, 5×5×5 k-mesh): 38 s on 16 vCPUs (AMD EPYC).", "Our DFT code, r²SCAN single point with band energies (8 atoms, 147 k-points, bands at 4 k-points): 13 s on 4 vCPUs (Intel Xeon).", "Our DFT code, r²SCAN DFPT permittivity and Born charges with their ground state (8 atoms, 75 k-points): 9.5 min on 4 vCPUs (AMD EPYC).", "Our DFT code, r²SCAN DFPT Γ-point phonons with their ground state (8 atoms, 75 k-points): 7.8 min on 16 vCPUs (AMD EPYC).", "pydefect, finite-size charge corrections, 6 runs: 1 to 3 s each on 4 vCPUs (AMD EPYC), summing to 12 s.", "Its runs, timed or not, include those on the perfect crystal, and the semilocal search for the defect's structures."]}}